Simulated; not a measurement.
{"formula": "C6H14F4N2O2Zr", "space_group": "P-1", "property": "orbital make-up of the electronic states", "method": {"name": "r²SCAN+rVV10, with Löwdin's projections of the states", "program": "our DFT code", "known_error": "In our tests on 61 crystals, our DFT code and VASP agreed within 0.05 eV on a centre and 1 point on a share nine times in ten, but another choice of orbitals often changes a share by 10 to 60% of itself, and typically moves a centre by 0.1 eV, or by 0.3 for an early metal's d and 0.7 for a metal's p."}, "notes": ["Our DFT code projects the states on free atoms' orbitals, made orthogonal by Löwdin's method, and our own script averages over energy, so counts and shares are approximate.", "A shell's centre is the mean energy of the middle 80% of its filled states, over all its element's atoms, and its marks are the means around their 10% and 90% points. Its count includes its share of the bonds, so a formally empty shell has one too.", "What a shell has below the lowest energy that is counted, as in the 2s bands of N, O and F, is left out, so its count can be short.", "Energies are from the valence-band top, and states are counted down to −12 eV. A shell may have gaps between its marks, so its centre is a mean and needn't be a level. Weight in a distant band can pull a mark far out, and the centre too.", "The shares of the highest filled and the lowest empty state are means over any states that are degenerate with them. Those within 0.3 eV can differ, since a flatter band nearby can outweigh that state.", "The rest of the states lies in shells that aren't named, such as most elements' outer s, or in no orbital, as between the atoms. Most metals' empty p shells aren't projected on, so their neighbours' counts and shares take in part of that weight.", "The remaining notes are on the crystal's structure and ground state.", "In a crystal of molecules, the gap in r²SCAN+rVV10 was typically 35 to 45% narrower than by G₀W₀ in our tests."], "values": {"filled_shells": {"N 2p": {"electrons_per_atom": 2.8, "centre_eV": -3.93, "lower_mark_eV": -7.1, "upper_mark_eV": -0.1}, "H 1s": {"electrons_per_atom": 0.7, "centre_eV": -4.6, "lower_mark_eV": -8.1, "upper_mark_eV": -1.7}, "Zr 4d": {"electrons_per_atom": 1.5, "centre_eV": -4.0, "lower_mark_eV": -6.0, "upper_mark_eV": -2.3}, "C 2p": {"electrons_per_atom": 2.8, "centre_eV": -4.69, "lower_mark_eV": -7.5, "upper_mark_eV": -2.8}, "O 2p": {"electrons_per_atom": 4.7, "centre_eV": -3.24, "lower_mark_eV": -6.9, "upper_mark_eV": -0.4}, "F 2p": {"electrons_per_atom": 5.6, "centre_eV": -2.9, "lower_mark_eV": -4.4, "upper_mark_eV": -2.1}}, "shares_within_0.3_eV_of_the_valence_band_top_percent": {"N 2p": 42, "O 2p": 30, "H 1s": 14, "C 2p": 11, "F 2p": 2, "the rest": 1}, "shares_within_0.3_eV_of_the_conduction_band_bottom_percent": {"C 2p": 39, "Zr 4d": 25, "N 2p": 14, "O 2p": 9, "H 1s": 4, "F 2p": 4, "the rest": 5}, "shares_of_the_highest_filled_state_percent": {"N 2p": 41, "O 2p": 33, "H 1s": 13, "C 2p": 10, "F 2p": 2, "the rest": 1}, "shares_of_the_lowest_empty_state_percent": {"C 2p": 37, "Zr 4d": 29, "N 2p": 13, "O 2p": 7, "H 1s": 5, "F 2p": 4, "the rest": 4}}, "structure": {"cell": {"a": 8.153, "b": 8.672, "c": 9.556, "alpha": 96.1, "beta": 114.39, "gamma": 117.7}, "sites": [["N", "2i", 0.0547, 0.4051, 0.3616], ["N", "2i", 0.2521, 0.0108, 0.2342], ["H", "2i", 0.0214, 0.165, 0.408], ["H", "2i", 0.0486, 0.547, 0.2035], ["H", "2i", 0.0183, 0.7015, 0.473], ["H", "2i", 0.0155, 0.8497, 0.2858], ["H", "2i", 0.0349, 0.0896, 0.1387], ["H", "2i", 0.2226, 0.8436, 0.6877], ["H", "2i", 0.2629, 0.8617, 0.3902], ["H", "2i", 0.257, 0.0579, 0.4551], ["H", "2i", 0.2503, 0.1848, 0.0985], ["H", "2i", 0.297, 0.6192, 0.5948], ["H", "2i", 0.3019, 0.2736, 0.2988], ["H", "2i", 0.3524, 0.6484, 0.4322], ["H", "2i", 0.3687, 0.4814, 0.521], ["H", "2i", 0.3617, 1.0032, 0.0777], ["Zr", "2i", 0.4454, 0.6464, 0.0964], ["C", "2i", 0.0495, 0.7543, 0.5961], ["C", "2i", 0.0486, 0.5791, 0.779], ["C", "2i", 0.1929, 0.9403, 0.3488], ["C", "2i", 0.2073, 0.148, 0.1891], ["C", "2i", 0.282, 0.5487, 0.484], ["C", "2i", 0.3299, 0.9451, 0.1668], ["O", "2i", 0.2452, 0.6987, 0.8871], ["O", "2i", 0.3687, 0.8258, 0.2037], ["F", "2i", 0.1619, 0.4212, 0.0325], ["F", "2i", 0.3073, 0.13, 0.8897], ["F", "2i", 0.3937, 0.4959, 0.8691], ["F", "2i", 0.413, 0.3067, 0.6643]], "relaxed_in": "r²SCAN+rVV10", "starting_structure": "a measured one from the Crystallography Open Database"}, "ground_state": {"method": "r²SCAN+rVV10", "program": "our DFT code", "energy_above_hull_meV_per_atom": 140, "magnetic_order": "none"}, "notes_on_the_results": {"notes": ["The remaining notes are on the crystal's structure and ground state.", "Its volume ends 7% smaller than in the measured structure from which it began. The calculation leaves out thermal and zero-point expansion."]}, "run_times": {"this_property": ["Our DFT code, r²SCAN+rVV10 single point with density of states (58 atoms, 48 k-points, 504-point k-mesh for the density of states): 2.1 min on 16 vCPUs (AMD EPYC)."]}}